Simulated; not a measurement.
{"formula": "BAs", "space_group": "F-43m", "property": "the band gap as a Kohn–Sham gap plus an explicit derivative discontinuity", "method": {"name": "the GLLB-SC potential, starting from the crystal as relaxed in r²SCAN", "program": "GPAW 26.7.0", "run_in": "GLLB-SC", "in_general": "Kuisma and colleagues' potential (2010) models exact exchange, and jumps when an electron is added. It runs self-consistently on the ground state's structure, in any antiferromagnetic order, without spin–orbit coupling. Against measured gaps (Tran and Blaha's list, 2017), at measured cells, ours err by 0.35 eV without bias for 29 common s–p semiconductors. They average 0.8 eV too high for 19 wide-gap insulators, and 0.9 too low for four copper(I) compounds. GPAW gives the levels and the discontinuity, and our own scripts find the band edges. Any check in JDFTx uses pseudopotentials from an atomic solver of our own, since it can't read GPAW's files."}, "values": {"band_gap_in_GLLB-SC_in_eV": 1.74, "excess_of_the_least_direct_gap_over_the_band_gap_in_GLLB-SC_in_eV": 2.12}, "structure": {"cell": {"a": 4.784}, "sites": [["B", "4a", 0, 0, 0], ["As", "4c", 0.25, 0.25, 0.25]], "relaxed_in": "r²SCAN", "starting_structure": "a measured one from the Crystallography Open Database"}, "notes_on_the_results": {"notes": ["Band gap in GLLB-SC, by GPAW, on the structure that r²SCAN gave: 1.74 eV, indirect, from Γ to a point near k = (0.78, 0, 0). The least direct gap is 3.86 eV, at Γ. Here k is in the reciprocal axes of the conventional cell.", "The Kohn–Sham levels lie 1.25 eV apart, and the derivative discontinuity raises the empty ones by 0.49 eV.", "Band gap in r²SCAN itself, by our DFT code in the ground state: 1.38 eV, indirect, from Γ to a point near k = (0.78, 0, 0)."]}, "run_times": {"this_calculation": ["GPAW, GLLB-SC ground state and band-edge search (2 atoms, 7×7×7 k-mesh): 16 s on 16 vCPUs (AMD EPYC)."]}}